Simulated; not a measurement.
{"property": "formation energy and charge levels of a defect in a 2D semiconductor or insulator", "host": "monolayer WSe₂ (2H) under 2% biaxial tension", "formula": "WSe2", "defect": "an interstitial of Ni inside the layer", "symbol": "Ni_i", "series": ["Interstitials in monolayer WSe₂ under 2% biaxial tension, with what is put in changing", "Ni_i in monolayer WSe₂, with the biaxial strain changing"], "method": "Plane-wave PAW DFT in our DFT code, on a free-standing monolayer that repeats only in its plane, with no symmetry and no vibrations. r²SCAN+rVV10 made 88 rough relaxations in a cell of 48 sites at one k-point, from different sites, remade bonds, random moves and net spins, and from the lowest neutral shapes among 120 relaxations in a learned potential. The search had no starts from the learned potential PET-MAD. In 3,051 other cases its starts gave a neutral form over 0.1 eV (4% of a typical gap) below the other first starts' in 1.0%, and such a form of another defect in 2.4%. That test covered only neutral states. r²SCAN+rVV10 relaxed the lowest few at each charge in the main cell of 108 sites at Γ, and HSE06, which has no dispersion here, relaxed the lowest few of those, and each charge's shape at the next. r²SCAN+rVV10 also tried HSE06's lowest. rev-vdW-DF2 relaxed only r²SCAN+rVV10's lowest, or failing that HSE06's. Each of these three functionals has its own lattice, which is strained and held. Forces were brought under 0.025 eV/Å. The charges from −2 to +2 were tried. The screened hybrid is a single point on HSE06's structure. It is r²SCAN with a share of exact exchange that follows the sheet's calculated screening, from 6% at short range to 100% at long range. Spin–orbit coupling is only in the values that name it, which are single points with any moment along the normal. Each listed charge's lowest state in the main cell was tested by our DFT code's search for lower electronic states. A charged cell is corrected to a lone defect by our own form of the dielectric-slab correction (after Komsa and others, Phys. Rev. X 4, 031044), with r²SCAN+rVV10's static polarisabilities and the far atoms' potentials.", "lab_check_and_known_error": "This kind missed its lab check for levels, sites and ionisation energies, and passed it for the type of doping. The levels were measured by tunnelling in Mo and W dichalcogenides on substrates, while these sheets are free, and are themselves uncertain by 0.1 to 0.35 eV. With spin–orbit shifts added, HSE06's one-electron levels missed 21 measured depths by 0.30 eV on average (14% of the gap, against a mark of 10%), mostly by being shallower, and ordered 87% of clearly different pairs rightly. Its charge transition levels missed 12 by 0.29 eV (15%), the screened hybrid's by 0.27 (14%), and both ordered only 55% rightly. HSE06 had the measured type of doping in 24 of 26 cases, and the site, shape or spin in 10 of 14, some of them measured on thicker crystals, and two hosts' ionisation energies missed by 3% on average. Before doubtful measurements were set aside those were 25 of 29, 10 of 15 and, for three hosts, 6%. No formation energy was checked against a measurement. In r²SCAN+rVV10, and mostly in Mo and W dichalcogenides, a cell about twice as large moved formation energies and levels by 0.02 eV on average (under 1% of the mean energy or gap), though a shallow carrier's can move by 0.2. In that functional VASP repeated 49 formation energies to 0.02 eV on average (0.7% of their mean size), and 99 levels to under 0.01 eV (0.3% of the gap). In 59 cases from across this kind, a search with three times the starts found an HSE06 state that was over 0.1 eV lower (4% of a typical gap) at 10 of 195 charges, by up to 0.85 eV, though at none in a Mo or W dichalcogenide.", "definitions": "A defect counts as named while its guests stay near their sites and no other atom leaves its own by most of a bond. Other defects of the same atoms, such as swaps, weren't searched in full. Charge transition levels are thermodynamic, between the lowest shapes and spins found at each charge, and include the weakly screened energy of charging a sheet in vacuum. Of the band gaps, only the screened hybrid's and G₀W₀'s have that energy too, so a level just beyond another method's edge (a negative depth) can be inside a free sheet's gap. The screened hybrid's depths can be a few tenths of an eV too large, as its gap is mostly wider than G₀W₀'s and lacks spin–orbit coupling. A substrate or a dielectric would narrow the gap, and make donors and acceptors shallower. A carrier spreads over the cell if its mean weight on the outer half of the atoms is over 60% of that on all. A charge that is only such a carrier isn't counted, and a method that doesn't hold a charge has no value for its levels. A defect that is positive at mid-gap acts as a donor, and one that is negative as an acceptor, while a neutral one may still be a deep trap. There two charges are given where a level lies within 0.1 eV, and a neutral defect's spread carrier counts as given up. The screening length is 2π times the in-plane polarisability. One-electron levels are Kohn–Sham eigenvalues above that method's valence band, aligned by the far atoms with no charge correction. They're among the ten bands on either side of the last filled one, less those that spread over the cell. Without spin or spin–orbit coupling each holds two electrons. HSE06's solid reservoirs have r²SCAN+rVV10's cells, which are scaled to its own minimum unless they hold layers, chains or molecules. In a limit that is rich in one of the host's elements, the monolayer sets the other's, and no further compound is considered. A method in which the monolayer is unstable against its elements has no such limits. Heights count from the bent sheet, and nearest atoms are in Å from the defect's middle, with z along the normal. Moments are Hirshfeld's. A small v is a vacancy.", "notes": ["The functionals differ over magnetic metals, and HSE06 suits them least, so formation energies from metallic Ni are less sure, though the levels don't rest on that. In HSE06, r²SCAN+rVV10 and rev-vdW-DF2 that metal has 0.9, 0.7 and 0.6 μB, and a cohesion of 3.4, 4.8 and 4.9 eV an atom.", "In HSE06 the level to the charge +2 lies well inside the valence band, and isn't listed.", "At the charge -2, HSE06 didn't hold a further electron at the defect.", "In HSE06 and the screened hybrid the charge +1 is stable over less than 0.15 eV, which is within the method's error.", "In the screened hybrid the charge -1 is stable over less than 0.15 eV, which is within the method's error."], "host_values": {"lattice_constants_Å": {"HSE06": [3.353], "r²SCAN+rVV10": [3.365], "rev-vdW-DF2": [3.37]}, "bonds_in_HSE06_Å": {"W–Se": [2.54]}, "band_gap_eV": {"HSE06": 1.79, "screened hybrid": 2.29, "r²SCAN+rVV10": 1.46, "rev-vdW-DF2": 1.37, "r²SCAN+rVV10 with spin–orbit coupling": 1.17}, "valence_band_from_the_vacuum_eV": {"HSE06": -5.56, "screened hybrid": -5.84, "r²SCAN+rVV10": -5.44, "rev-vdW-DF2": -5.41, "r²SCAN+rVV10 with spin–orbit coupling": -5.17}, "static_screening_length_in_r²SCAN+rVV10_Å": 45.5, "formation_energy_eV_per_formula_unit": {"HSE06": -1.91, "r²SCAN+rVV10": -1.59, "rev-vdW-DF2": -1.45}}, "formation_energy_when_neutral_eV": {"from fcc Ni": {"HSE06": 1.88, "r²SCAN+rVV10": 1.87, "rev-vdW-DF2": 1.8}}, "energy_released_as_the_free_neutral_atom_joins_the_sheet_eV": {"HSE06": 1.49, "r²SCAN+rVV10": 2.98, "rev-vdW-DF2": 3.08}, "charge_with_the_Fermi_level_at_mid_gap": {"HSE06": "0", "screened hybrid": "0", "r²SCAN+rVV10": "0", "rev-vdW-DF2": "0"}, "charges_stable_within_the_gap": {"HSE06": [1, 0], "screened hybrid": [1, 0, -1]}, "charge_transition_levels": [{"transition": "(+1/0)", "from_the_vacuum_eV": {"HSE06": -5.51, "screened hybrid": -5.73, "r²SCAN+rVV10": -5.74, "rev-vdW-DF2": -5.75, "r²SCAN+rVV10 with spin–orbit coupling": -5.7}, "above_the_valence_band_eV": {"HSE06": 0.05, "screened hybrid": 0.11, "r²SCAN+rVV10": -0.3, "rev-vdW-DF2": -0.35, "r²SCAN+rVV10 with spin–orbit coupling": -0.53}, "below_the_conduction_band_eV": {"HSE06": 1.74, "screened hybrid": 2.17, "r²SCAN+rVV10": 1.76, "rev-vdW-DF2": 1.71, "r²SCAN+rVV10 with spin–orbit coupling": 1.69}}, {"transition": "(0/-1)", "caution": "Some of these results are doubtful; see the notes after them.", "from_the_vacuum_eV": {"HSE06": -3.63, "screened hybrid": -3.67}, "above_the_valence_band_eV": {"HSE06": 1.93, "screened hybrid": 2.17}, "below_the_conduction_band_eV": {"HSE06": -0.14, "screened hybrid": 0.11}, "notes_on_the_results": {"caution": ["The defect overlaps its images, so this value depends on the cell's size."]}}], "agreement_of_the_methods": "HSE06, r²SCAN+rVV10 and rev-vdW-DF2 agree on the sign of the formation energy from the elements, and span 0.08 eV, or 4% of the largest. HSE06, screened hybrid, r²SCAN+rVV10 and rev-vdW-DF2 agree on its charge at mid-gap. From the vacuum, the 4 functionals' (+1/0) levels span 0.24 eV, or 13% of HSE06's gap. From the vacuum, the 2 functionals' (0/-1) levels span 0.04 eV, or 2% of HSE06's gap.", "states": [{"charge": 1, "method": "HSE06", "net_spin_μB": 1, "structure": "One Ni lies 0.08 Å beyond the sheet's outer plane of atoms, in a hollow, with 3 Se at 2.22 Å and 3 W at 2.60 Å. The sheet bends by 0.2 Å across the cell.", "largest_moments_μB": ["Ni 0.79", "W 0.09", "W 0.09", "W 0.09"], "Bader_charges_e": ["Ni +0.09"], "one_electron_levels_in_the_gap_eV": {"HSE06": ["1.52: down, empty, 57% on Ni, 29% on W, 14% on Se"], "r²SCAN+rVV10 with spin–orbit coupling": ["0.13: empty", "0.99: empty"]}, "charge_correction_eV": 0.74, "nearest_atoms": ["Ni 0.00 0.00 -1.87", "Se 1.92 1.11 -1.88", "Se 0.00 -2.22 -1.88", "Se -1.92 1.11 -1.88", "W 1.75 -1.01 -0.22", "W -1.75 -1.01 -0.22", "W 0.00 2.02 -0.22", "Se 1.65 0.96 1.41", "Se 0.00 -1.91 1.41", "Se -1.65 0.96 1.41"], "next_states_found": [{"higher_by_eV": {"HSE06": 0.29}, "net_spin_μB": 1, "structure": "One Ni lies 0.85 Å from the sheet's middle plane, in a hollow, with 3 Se at 2.28 Å and 3 W at 2.35 Å."}]}, {"charge": 0, "method": "HSE06", "net_spin_μB": 0, "structure": "One Ni lies 0.94 Å from the sheet's middle plane, in a hollow, with 3 Se at 2.28 Å and 3 W at 2.33 Å.", "Bader_charges_e": ["Ni -0.17"], "one_electron_levels_in_the_gap_eV": {"HSE06": [], "r²SCAN+rVV10 with spin–orbit coupling": []}, "nearest_atoms": ["Ni 0.00 0.00 -1.08", "Se -1.85 1.07 -1.86", "Se 0.00 -2.14 -1.86", "Se 1.85 1.07 -1.86", "W -1.87 -1.08 -0.18", "W 1.87 -1.08 -0.18", "W 0.00 2.16 -0.18", "Se -1.66 0.96 1.41", "Se 0.00 -1.91 1.41", "Se 1.66 0.96 1.41"]}, {"charge": -1, "method": "HSE06", "net_spin_μB": 1, "structure": "One Ni lies 0.92 Å from the sheet's middle plane, in a hollow, with 3 Se at 2.26 Å and 3 W at 2.35 Å.", "largest_moments_μB": ["W 0.26", "W 0.18", "W 0.10", "W 0.10", "W 0.06", "W 0.05", "W 0.05"], "Bader_charges_e": ["Ni -0.14"], "one_electron_levels_in_the_gap_eV": {"HSE06": ["1.46: up, filled, 75% on W, 20% on Se", "0.10: down, filled, 66% on W, 30% on Se"]}, "charge_correction_eV": 0.69, "nearest_atoms": ["Ni 0.00 0.00 -1.04", "Se -1.83 1.06 -1.84", "Se 1.83 1.06 -1.84", "Se 0.00 -2.13 -1.84", "W 0.00 2.18 -0.17", "W -1.90 -1.08 -0.17", "W 1.90 -1.09 -0.17", "Se 0.00 -1.91 1.41", "Se 1.65 0.95 1.41", "Se -1.65 0.95 1.42"]}], "lowest_neutral_shapes_of_the_search": [{"method": "r²SCAN+rVV10, roughly, in the small cell", "above_the_lowest_eV": 0.0, "net_spin_μB": 0, "structure": "One Ni lies 0.88 Å from the sheet's middle plane, in a hollow, with 3 Se at 2.28 Å and 3 W at 2.32 Å."}, {"method": "r²SCAN+rVV10, roughly, in the small cell", "above_the_lowest_eV": 1.18, "net_spin_μB": 2, "structure": "One Ni lies 0.67 Å from the sheet's middle plane, in a hollow, with 4 Se at 2.30 (×3) and 2.92 Å and 3 W at 2.36 Å."}, {"method": "r²SCAN+rVV10, roughly, in the small cell", "above_the_lowest_eV": 1.78, "net_spin_μB": 2, "structure": "One W lies in the sheet's middle plane, in a hollow, with 1 Ni at 2.40 Å, 6 Se at 2.51 (×2), 2.57 (×2) and 2.71 (×2) Å and 3 W at 2.55 (×2) and 3.72 Å. One Ni lies 1.18 Å sideways from a site of W, with 4 Se at 2.35 (×2) and 2.47 (×2) Å and 3 W at 2.40, 2.54 and 2.62 Å. From it, that site's other neighbours are 2 Se at 3.74 Å. Of the host's atoms, these have drawn together: W–W from 3.37 to 2.99 Å."}, {"method": "r²SCAN+rVV10, roughly, in the small cell", "above_the_lowest_eV": 2.03, "net_spin_μB": 2, "structure": "One W lies 0.23 Å from the sheet's middle plane, in a hollow, with 1 Ni at 2.34 Å, 6 Se at 2.52 (×2), 2.59 (×2), 2.74 and 2.76 Å and 4 W at 2.55 (×2) and 3.81 (×2) Å. One Ni lies 0.70 Å along the normal and 0.60 Å sideways from a site of W, with 4 Se at 2.24, 2.30, 2.48 and 2.52 Å and 3 W at 2.34 and 2.94 (×2) Å. From it, that site's other neighbours are 2 Se at 3.62 Å. The sheet bends by 0.2 Å across the cell."}], "run_times": ["r²SCAN+rVV10 single point in our DFT code (48 atoms): 22 s on 4 vCPUs (AMD EPYC).", "r²SCAN+rVV10 rough relaxations of the search, up to eight in turn, in our DFT code, 21 runs (49 atoms): 111 to 1,921 s each on 4 vCPUs (AMD EPYC 9755).", "relaxations with a learned potential, and not DFT (49 atoms): 9 s on one shared H100.", "r²SCAN+rVV10 single point in our DFT code, 5 runs (108 to 109 atoms): 34 to 218 s each on 16 vCPUs (AMD EPYC, AMD EPYC 9755).", "r²SCAN+rVV10 relaxation in our DFT code, 9 runs (109 atoms): 144 to 472 s each on 16 vCPUs (AMD EPYC 9755).", "HSE06 single point in our DFT code (108 atoms): 14 s on one H200.", "HSE06 relaxation in our DFT code, 9 runs (109 atoms): 14 to 30 s each on one H100.", "HSE06 search for a lower electronic state in our DFT code, 5 runs (109 atoms): 53 to 168 s each on one H100.", "r²SCAN+rVV10 search for a lower electronic state in our DFT code, 4 runs (109 atoms): 563 to 1,040 s each on 16 vCPUs (AMD EPYC 9755).", "screened hybrid single point in our DFT code (108 atoms): 32 s on one H200.", "screened hybrid single point with a search for a lower electronic state in our DFT code, 4 runs (109 atoms): 49 to 171 s each on one H100.", "rev-vdW-DF2 single point in our DFT code (108 atoms): 33 s on 16 vCPUs (AMD EPYC).", "rev-vdW-DF2 relaxation with a search for a lower electronic state in our DFT code, 4 runs (109 atoms): 141 to 651 s each on 16 vCPUs (AMD EPYC 9755).", "r²SCAN+rVV10 spin–orbit single point in our DFT code (108 atoms): 16 s on one H200.", "r²SCAN+rVV10 spin–orbit single point with a search for a lower electronic state in our DFT code, 3 runs (109 atoms): 22 to 46 s each on one H100."]}